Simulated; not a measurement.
{"series": "Ions by the loss of I from CHFₙI, in the gas", "what_changes": "the number of F ligands, n", "about": "These values are gathered from the members' own records, and the series may have further members that aren't given here. A pair of members is compared in the methods that have both. The methods disagree on it if two put it in opposite orders, each by more than any stated margin, and it's otherwise too close to tell if one is within that margin. Signs are counted likewise. A percentage is null where the mean size is within the margin. Agreement between methods doesn't show that they're right.", "quantities": [{"quantity": "the threshold at 0 K of dissociative attachment, with the electron on what is lost, in eV", "methods_and_checks": ["A threshold is the least energy that an electron has to bring for the parts at rest, with no barrier or resonance calculated, and a negative one means that the step gives out energy. Single points in PySCF, in a triple-zeta basis with diffuse functions (quadruple zeta for CCSD(T)), on ωB97X-D3(BJ) structures, with a shared spin–orbit shift and, unless the value is vertical, zero-point energy. A member may never have been made. Each ion has the lowest form that any start reached. Other isomers weren't searched for, and may lie lower. Thresholds of attachment aren't checked against measurements."], "members": [{"member": "e⁻ + CHI → CH + I⁻", "note": "The methods disagree on the spin of CHI: the triplet is lower in PBE0-D3(BJ) and r²SCAN-D4, by up to 0.25 eV. The relaxed CHI is taken as the singlet in every method. In the reference determinant of CCSD(T), CHI is a mixture of spins (⟨S²⟩ is 0.48, against 0.00 for a pure singlet), which makes CCSD(T) less sure.", "ωB97M-V": -0.31, "PBE0-D3(BJ)": -0.16, "r²SCAN-D4": -0.16, "B2GP-PLYP-D3(BJ)": -0.3, "CCSD(T)": -0.31}, {"member": "e⁻ + CHFI → CHF + I⁻", "ωB97M-V": -0.94, "PBE0-D3(BJ)": -0.51, "r²SCAN-D4": -0.58, "B2GP-PLYP-D3(BJ)": -0.75, "CCSD(T)": -0.93}, {"member": "e⁻ + CHF2I → CHF2 + I⁻", "ωB97M-V": -0.74, "PBE0-D3(BJ)": -0.77, "r²SCAN-D4": -0.86, "B2GP-PLYP-D3(BJ)": -0.78, "CCSD(T)": -0.74}], "agreement": {"margin": 0.05, "all methods": {"on_each_member's_sign": {"agree": 3, "disagree": 0}, "on_each_pair's_order": {"agree": 2, "disagree": 1}}, "PBE0-D3(BJ) against ωB97M-V": {"on_each_member's_sign": {"agree": 3, "disagree": 0}, "on_each_pair's_order": {"agree": 2, "disagree": 1}, "mean_difference": 0.183, "mean_absolute_difference_as_percent_of_the_mean_size": 30.7, "mean_absolute_difference_in_changes_between_members_as_percent_of_their_mean_size": 73.0}, "r²SCAN-D4 against ωB97M-V": {"on_each_member's_sign": {"agree": 3, "disagree": 0}, "on_each_pair's_order": {"agree": 2, "disagree": 1}, "mean_difference": 0.13, "mean_absolute_difference_as_percent_of_the_mean_size": 31.7, "mean_absolute_difference_in_changes_between_members_as_percent_of_their_mean_size": 76.2}, "B2GP-PLYP-D3(BJ) against ωB97M-V": {"on_each_member's_sign": {"agree": 3, "disagree": 0}, "on_each_pair's_order": {"agree": 2, "disagree": 0, "too_close_to_tell": 1}, "mean_difference": 0.0533, "mean_absolute_difference_as_percent_of_the_mean_size": 12.1, "mean_absolute_difference_in_changes_between_members_as_percent_of_their_mean_size": 36.5}, "CCSD(T) against ωB97M-V": {"on_each_member's_sign": {"agree": 3, "disagree": 0}, "on_each_pair's_order": {"agree": 3, "disagree": 0}, "mean_difference": 0.00333, "mean_absolute_difference_as_percent_of_the_mean_size": 0.5, "mean_absolute_difference_in_changes_between_members_as_percent_of_their_mean_size": 1.6}}}, {"quantity": "the threshold at 0 K of dissociative ionisation, in eV", "methods_and_checks": ["A threshold is the least energy that an electron has to bring for the parts at rest, with no barrier or resonance calculated, and a negative one means that the step gives out energy. Single points in PySCF, in a triple-zeta basis with diffuse functions (quadruple zeta for CCSD(T)), on ωB97X-D3(BJ) structures, with a shared spin–orbit shift and, unless the value is vertical, zero-point energy. A member may never have been made. Each ion has the lowest form that any start reached. Other isomers weren't searched for, and may lie lower. The check that follows covers only the members that are marked as within it. On 16 measured thresholds of dissociative ionisation (of halomethanes, three hydrides and three carbonyls), ωB97M-V is off by a mean of 0.25 eV (2.1%), which passes the limit of 3% that was set beforehand, as do its trends."], "members": [{"member": "e⁻ + CHI → CH⁺ + I + 2 e⁻", "note": "It's within the check. The methods disagree on the spin of CHI: the triplet is lower in PBE0-D3(BJ) and r²SCAN-D4, by up to 0.25 eV. The relaxed CHI is taken as the singlet in every method. In the reference determinant of CCSD(T), CHI is a mixture of spins (⟨S²⟩ is 0.48, against 0.00 for a pure singlet), which makes CCSD(T) less sure.", "ωB97M-V": 13.28, "PBE0-D3(BJ)": 13.79, "r²SCAN-D4": 13.79, "B2GP-PLYP-D3(BJ)": 13.39, "CCSD(T)": 13.22}, {"member": "e⁻ + CHF2I → CHF2⁺ + I + 2 e⁻", "note": "It's within the check.", "ωB97M-V": 10.78, "PBE0-D3(BJ)": 10.98, "r²SCAN-D4": 10.97, "B2GP-PLYP-D3(BJ)": 10.84, "CCSD(T)": 10.87}], "agreement": {"margin": 0.05, "all methods": {"on_each_member's_sign": {"agree": 2, "disagree": 0}, "on_each_pair's_order": {"agree": 1, "disagree": 0}}, "PBE0-D3(BJ) against ωB97M-V": {"on_each_member's_sign": {"agree": 2, "disagree": 0}, "on_each_pair's_order": {"agree": 1, "disagree": 0}, "mean_difference": 0.355, "mean_absolute_difference_as_percent_of_the_mean_size": 3.0, "mean_absolute_difference_in_changes_between_members_as_percent_of_their_mean_size": 12.4}, "r²SCAN-D4 against ωB97M-V": {"on_each_member's_sign": {"agree": 2, "disagree": 0}, "on_each_pair's_order": {"agree": 1, "disagree": 0}, "mean_difference": 0.35, "mean_absolute_difference_as_percent_of_the_mean_size": 2.9, "mean_absolute_difference_in_changes_between_members_as_percent_of_their_mean_size": 12.8}, "B2GP-PLYP-D3(BJ) against ωB97M-V": {"on_each_member's_sign": {"agree": 2, "disagree": 0}, "on_each_pair's_order": {"agree": 1, "disagree": 0}, "mean_difference": 0.085, "mean_absolute_difference_as_percent_of_the_mean_size": 0.7, "mean_absolute_difference_in_changes_between_members_as_percent_of_their_mean_size": 2.0}, "CCSD(T) against ωB97M-V": {"on_each_member's_sign": {"agree": 2, "disagree": 0}, "on_each_pair's_order": {"agree": 1, "disagree": 0}, "mean_difference": 0.015, "mean_absolute_difference_as_percent_of_the_mean_size": 0.6, "mean_absolute_difference_in_changes_between_members_as_percent_of_their_mean_size": 6.0}}}, {"quantity": "the threshold at 0 K of dissociative attachment, with the electron on what remains, in eV", "methods_and_checks": ["A threshold is the least energy that an electron has to bring for the parts at rest, with no barrier or resonance calculated, and a negative one means that the step gives out energy. Single points in PySCF, in a triple-zeta basis with diffuse functions (quadruple zeta for CCSD(T)), on ωB97X-D3(BJ) structures, with a shared spin–orbit shift and, unless the value is vertical, zero-point energy. A member may never have been made. Each ion has the lowest form that any start reached. Other isomers weren't searched for, and may lie lower. Thresholds of attachment aren't checked against measurements."], "members": [{"member": "e⁻ + CHI → CH⁻ + I", "note": "The methods disagree on the spin of CHI: the triplet is lower in PBE0-D3(BJ) and r²SCAN-D4, by up to 0.25 eV. The relaxed CHI is taken as the singlet in every method. In the reference determinant of CCSD(T), CHI is a mixture of spins (⟨S²⟩ is 0.48, against 0.00 for a pure singlet), which makes CCSD(T) less sure.", "ωB97M-V": 1.37, "PBE0-D3(BJ)": 1.42, "r²SCAN-D4": 1.31, "B2GP-PLYP-D3(BJ)": 1.42, "CCSD(T)": 1.44}, {"member": "e⁻ + CHF2I → CHF2⁻ + I", "ωB97M-V": 1.43, "PBE0-D3(BJ)": 1.72, "r²SCAN-D4": 1.68, "B2GP-PLYP-D3(BJ)": 1.53, "CCSD(T)": 1.49}], "agreement": {"margin": 0.05, "all methods": {"on_each_member's_sign": {"agree": 2, "disagree": 0}, "on_each_pair's_order": {"agree": 0, "disagree": 0, "too_close_to_tell": 1}}, "PBE0-D3(BJ) against ωB97M-V": {"on_each_member's_sign": {"agree": 2, "disagree": 0}, "on_each_pair's_order": {"agree": 1, "disagree": 0}, "mean_difference": 0.17, "mean_absolute_difference_as_percent_of_the_mean_size": 12.1, "mean_absolute_difference_in_changes_between_members_as_percent_of_their_mean_size": 400.0}, "r²SCAN-D4 against ωB97M-V": {"on_each_member's_sign": {"agree": 2, "disagree": 0}, "on_each_pair's_order": {"agree": 1, "disagree": 0}, "mean_difference": 0.095, "mean_absolute_difference_as_percent_of_the_mean_size": 11.1, "mean_absolute_difference_in_changes_between_members_as_percent_of_their_mean_size": 516.7}, "B2GP-PLYP-D3(BJ) against ωB97M-V": {"on_each_member's_sign": {"agree": 2, "disagree": 0}, "on_each_pair's_order": {"agree": 1, "disagree": 0}, "mean_difference": 0.075, "mean_absolute_difference_as_percent_of_the_mean_size": 5.4, "mean_absolute_difference_in_changes_between_members_as_percent_of_their_mean_size": 83.3}, "CCSD(T) against ωB97M-V": {"on_each_member's_sign": {"agree": 2, "disagree": 0}, "on_each_pair's_order": {"agree": 0, "disagree": 0, "too_close_to_tell": 1}, "mean_difference": 0.065, "mean_absolute_difference_as_percent_of_the_mean_size": 4.6, "mean_absolute_difference_in_changes_between_members_as_percent_of_their_mean_size": 16.7}}}]}